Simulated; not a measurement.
{"formula": "Rb2PdI2Cl4", "space_group": "I4/mmm", "property": "Bader charges", "method": {"name": "r²SCAN+rVV10, with Bader's analysis of the density", "program": "our DFT code", "known_error": "In our tests on over 100 crystals, our DFT code's and VASP's mean charges of an element differed by 0.01 e in the median, and by about 0.3 e at most, in perchlorates, where our DFT code's match a calculation with all the electrons."}, "notes": ["A Bader charge is not an oxidation state: in a salt it's usually smaller, and in an alloy it also counts how the atoms share the space.", "Our own script averages the atoms' charges, and gives any maximum of the density on a bond between two like atoms of a non-metal or metalloid to those atoms.", "The values leave out spin–orbit coupling.", "The remaining notes are on the crystal's structure and ground state.", "With spin–orbit coupling a gap in r²SCAN+rVV10 is usually too narrow, so it needn't be nearer the real one than the gap without."], "caution": "The crystal's structure or ground state is in some doubt; see the notes after the results.", "structure": {"cell": {"a": 7.926, "c": 8.731}, "sites": [["Rb", "4d", 0, 0.5, 0.25], ["Pd", "2a", 0, 0, 0], ["I", "4e", 0, 0, 0.337], ["Cl", "8h", 0.2063, 0.2063, 0]], "relaxed_in": "r²SCAN+rVV10", "starting_structure": "a calculated one from the Open Quantum Materials Database"}, "values": {"mean_charges_e": {"Rb": 0.88, "Pd": 0.68, "I": -0.1, "Cl": -0.56}, "mean_basin_volumes_Å3": {"Rb": 29.5, "Pd": 15.1, "I": 39.7, "Cl": 30.2}}, "ground_state": {"method": "r²SCAN+rVV10", "program": "our DFT code", "energy_above_hull_meV_per_atom": 4, "magnetic_order": "none"}, "notes_on_the_results": {"notes": ["The remaining notes are on the crystal's structure and ground state.", "In our tests on compounds of Rh, Ir, Pd, Pt or Au with oxygen or a halogen, so narrow a gap in r²SCAN+rVV10 was typically 45 to 65% narrower than HSE06's, which may itself be too wide."]}, "run_times": {"this_property": ["Our DFT code, r²SCAN+rVV10 single point with Bader charges (9 atoms, 192 k-points): 28 s on 4 vCPUs (Intel Xeon)."]}}